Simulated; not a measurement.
{"formula": "Ba2GaSb2", "space_group": "Ibam", "property": "Mössbauer parameters", "of": {"nucleus": "121Sb"}, "method": {"name": "r²SCAN+rVV10", "program": "dft", "known_error": "In our tests its isomer shifts missed 16 measured ones by 0.5 mm/s on average, and its quadrupole couplings missed 83 measured ones of various elements, three of them Sb's, by 10% in the median."}, "notes": ["The parameters are for atoms at rest. Velocities are for the γ ray of 37.13 keV. The coupling is eQVzz, for the ground level's tabulated quadrupole moment Q of −543 mb (Stone, IAEA, INDC(NDS)-0833, 2021).", "The isomer shift is against InSb, from the density at the nucleus by a straight line that is fitted to the measured shifts of 16 sites. In our tests that line put InSb itself at +0.47 mm/s, and not at zero. How well it ranks similar crystals hasn't been tested.", "Spin–orbit coupling is left out, which can move the gradients at and beside Sb. In our tests it moved some heavy elements' by next to nothing, and Bi's in Bi₂Se₃ by over half."], "values": {"sites": {"Sb": {"isomer_shift_mm_per_s": 0.66, "quadrupole_coupling_mm_per_s": 9.15, "Vzz_1e21_V_per_m2": -20.9, "asymmetry": 0.61, "Vzz_axis": "at 89° to its shortest bond (to Ga)"}}}, "structure": {"cell": {"a": 7.193, "b": 14.219, "c": 7.082}, "sites": [["Ba", "8j", 0.2029, 0.3628, 0], ["Ga", "4a", 0, 0, 0.25], ["Sb", "8j", 0.2104, 0.1146, 0]], "relaxed_in": "r²SCAN+rVV10", "starting_structure": "a calculated one from the Alexandria database"}, "ground_state": {"method": "r²SCAN+rVV10", "program": "dft", "energy_above_hull_meV_per_atom": 63, "magnetic_order": "none"}, "notes_on_the_results": {"notes": ["By Löwdin's projections, Sb's valence shell holds 1.51 s and 3.73 p electrons, of which the p orbital along the axis of Vzz holds 1.42 electrons, and the two across it 1.16 each on average. These counts move charge from anions to cations, so they compare only between sites with like neighbours, and to about 0.03 electron. In our tests such counts followed large changes of a gradient, but not always those of about 10%. In a few test crystals an s electron was worth about −19 mm/s of shift, and a p electron +1."]}, "run_times": {"this_property": ["r²SCAN+rVV10 single point with electric field gradients, 2 runs (10 atoms): 22 s (600 k-points) and 27 s (1,024 k-points) on 16 vCPUs (AMD EPYC).", "r²SCAN+rVV10 single point (10 atoms, 245 k-points): 16 s on 16 vCPUs (AMD EPYC).", "Together these used 17 vCPU-minutes."]}}